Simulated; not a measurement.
{"formula": "Zr2Te2Se", "space_group": "P-3m1", "property": "one free layer's structure and bands, and the energy to peel it off the crystal", "method": {"name": "r²SCAN+rVV10", "program": "dft", "known_error": "In our tests its exfoliation energies lay within the wide scatter of measurements for three crystals and 35% under the one measurement for a fourth, and of gapless layers only graphene has been compared, whose work function it put 0.3 eV too low."}, "notes": ["The layer's values leave out spin–orbit coupling.", "The shortest contact between the crystal's layers is Te–Te.", "The layer was relaxed with about 14 Å of vacuum between its images, keeping its symmetry, and wasn't tested for distortions or unstable vibrations. Its cell is converged to about 0.3% by its stress, with any steps made between relaxations in fixed cells.", "The space group and the ground state are the bulk crystal's, as are the sizes of the errors in the later notes, though their warnings about the method hold for the layer too."], "caution": "Some of these results are doubtful; see the notes after them.", "values": {"exfoliation_energy_meV_per_Å2": 21.3, "exfoliation_energy_meV_per_atom": 57, "exfoliation_energy_from_a_better_stacking_meV_per_Å2": 22.0, "layer_band_gap_eV": 0.0, "layer_states_at_fermi_level_per_eV_per_atom": 0.38, "layer_work_function_eV": 4.88, "layer_magnetic_order": "none", "layer_thickness_between_outermost_nuclei_Å": 6.62, "layer_strain_when_freed_percent": 0.0, "layer_spacing_in_the_crystal_Å": 10.0, "shortest_contact_between_layers_Å": 4.06}, "structure": {"free_layer": {"layer_group_in_its_standard_setting": "p-3m1", "cell": {"a": 3.926, "b": 3.926, "gamma": 120.0}, "columns": ["element", "x", "y", "height_Å"], "atoms": [["Zr", 0.3333, 0.6667, -1.488], ["Zr", 0.6667, 0.3333, 1.488], ["Te", 0.6667, 0.3333, -3.312], ["Te", 0.3333, 0.6667, 3.312], ["Se", 0.0, 0.0, 0.0]], "relaxed_in": "r²SCAN+rVV10"}, "bulk_crystal": {"cell": {"a": 3.926, "c": 9.995}, "sites": [["Zr", "2d", "1/3", "2/3", 0.1489], ["Te", "2d", "1/3", "2/3", 0.6687], ["Se", "1a", 0, 0, 0]], "relaxed_in": "r²SCAN+rVV10", "starting_structure": "a calculated one from the Alexandria database"}}, "ground_state": {"method": "r²SCAN+rVV10", "program": "dft", "energy_above_hull_meV_per_atom": 77, "magnetic_order": "none"}, "notes_on_the_results": {"notes": ["By an estimate from runs of rigid layers, the crystal would gain 0.7 meV/Å² by sliding its layers to another stacking."]}, "run_times": {"this_property": ["r²SCAN+rVV10 single point, 7 runs (5 atoms): from 8 s (196 k-points, cell with vacuum) to 41 s (1,372 k-points) on 4 vCPUs (AMD EPYC), summing to 2.4 min.", "r²SCAN+rVV10 single point (5 atoms, 1,372 k-points): 17 s on 16 vCPUs (AMD EPYC).", "r²SCAN+rVV10 relaxation in a fixed cell (5 atoms, 196 k-points, cell with vacuum, 2 steps): 6 s on 16 vCPUs (AMD EPYC).", "r²SCAN+rVV10 single point with band energies (5 atoms, 196 k-points, bands at 115 k-points, cell with vacuum): 6 s on 16 vCPUs (AMD EPYC).", "Together these used 17 vCPU-minutes."]}}